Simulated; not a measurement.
{"formula": "ZrW5Mo6", "space_group": "Immm", "property": "plasma frequency and Fermi velocity", "method": {"name": "r²SCAN", "program": "The DFT code and BoltzTraP2 26.3.1", "known_error": "In our tests on 28 metals, its plasma frequencies missed the measured ones by 13% in the median and were mostly too high, most of all in the magnets Fe and FeSn, at 1.7 and 2.6 times the measured."}, "notes": ["BoltzTraP2 interpolated the bands from 3306 irreducible k-points. The sums over the Fermi surface are at 300 K, without spin–orbit coupling. The plasma frequency is Drude's, unscreened. All electrons are taken to have one mean free path λ, which isn't calculated. Correlations that make electrons heavier are left out."], "values": {"plasma_frequency_eV": 5.91, "rms_fermi_velocity_1e5_m_per_s": 7.12, "resistivity_times_mean_free_path_1e-16_ohm_m2": 10.8, "lowest_plasma_frequency_eV": 5.67, "highest_plasma_frequency_eV": 6.09, "resistivity_times_mean_free_path_along_best_axis_1e-16_ohm_m2": 10.1, "resistivity_times_mean_free_path_along_worst_axis_1e-16_ohm_m2": 11.7}, "structure": {"cell": {"a": 4.5, "b": 6.368, "c": 13.5}, "sites": [["Zr", "2a", 0, 0, 0], ["W", "2d", 0.5, 0, 0.5], ["W", "4i", 0, 0, 0.3338], ["W", "4j", 0.5, 0, 0.1688], ["Mo", "4h", 0, 0.2443, 0.5], ["Mo", "8l", 0, 0.2528, 0.1693]], "relaxed_in": "r²SCAN", "starting_structure": "a calculated one from the Alexandria database"}, "ground_state": {"method": "r²SCAN", "program": "dft", "energy_above_hull_meV_per_atom": 19, "magnetic_order": "none"}, "notes_on_the_results": {"notes": ["The plasma frequency is 6.09 eV along b, 5.97 along a and 5.67 along c, with a root mean square of 5.91. On their own k-mesh, these sums have 0.43 states per eV and atom at the Fermi level.", "The resistivity times λ is 10.1 × 10⁻¹⁶ Ω m² along b, 10.7 along a and 11.7 along c, with a harmonic mean of 10.8."]}, "run_times": {"this_property": ["r²SCAN single point with band energies, 13 runs (12 atoms, 240 k-points): from 10 s (bands at 77 k-points) to 33 s (bands at 827 k-points) on 16 vCPUs (AMD EPYC), summing to 5.1 min.", "BoltzTraP2, band interpolation and Boltzmann transport, 4 runs (12 atoms): from 9 s (9 bands, 77 irreducible k-points) to 16 s (10 bands, 1,178 irreducible k-points) on 4 vCPUs, summing to 46 s.", "BoltzTraP2, band interpolation and Boltzmann transport (12 atoms, 10 bands, 3,306 irreducible k-points): 46 s on 32 vCPUs (AMD EPYC).", "Together these used 1.8 vCPU-hours."]}}